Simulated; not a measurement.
{"material": "Pm-3m CoGa(110) on P6/mmm LaZn₅(10-10)", "family": "joints between two conductors", "design": {"substrate": "LaZn5", "film": "CoGa", "fit": 1}, "method": "One abrupt interface between two stoichiometric slabs in vacuum, at 0 K, with the film strained to the substrate. Indices are on the axes of each space group's standard setting. Each crystal was relaxed beforehand in r²SCAN+rVV10 in VASP. The learned potential PET-MAD ranked its faces and endings, and with D3 chose the arrangement, and but for magnetic metals and some other magnets set the film's thinning and inner displacements and each slab's far face, which DFT holds as they are. r²SCAN+rVV10 in our DFT code (PAW, 480 eV, dipole correction) relaxed up to 6 Å on each side of the interface, and the same atoms of each slab alone, for up to three pairs of endings. The values are those of the pair with the highest work of separation less the cost of its two cuts, which is the potential's less what the bare slabs gain in DFT.", "check_against_measurements": {"summary": "The works were compared with published values for 30 pairs. The 6 pairs of solid elements, whose values rest on estimated surface energies, were 0.27 J/m² off (root mean square), but the 24 of a metal on a carbide, nitride or boride, mostly measured as liquid drops and then raised by 28% (the median by which the solid metals' calculated surface energies exceed their liquids' measured surface tensions), were 1.3 J/m² too high on average, and their differences hardly beat predicting none (1.15 against 1.26 J/m²). The work functions of 41 faces, nearly all of elements, were 0.31 eV off, and 0.11 eV too low on average. Works between other compounds, and the distance, are unchecked. About a fifth of the library was added after this comparison: most of its magnets, ordered alloys and semimetals, every crystal of over 24 atoms, and those with Pr, Nd or a noble gas.", "properties": {"work of separation": {"bar": "missed, with an error in a change of 1.18 J/m², against a bar of 0.45 and 1.44 for predicting no change", "least_change_taken_as_resolved": "1.45 J/m²"}, "contact potential": {"bar": "missed, with an error in a change of 0.41 eV, against a bar of 0.30 and 0.82 for predicting no change", "least_change_taken_as_resolved": "0.45 eV"}}}, "warnings": ["CoGa is taken to have no magnetic order, and so has no spin here, whether or not r²SCAN would give it a moment.", "Nothing tests how far the two crystals would react in time, or whether this interface could be grown. Other faces, endings or oxygen contents can give very different values."], "substrate": {"formula": "LaZn5", "space_group": "P6/mmm", "lattice_lengths_A": [5.41, 5.41, 4.183], "face": "(10-10)", "cells_in_the_ending": 1, "outer_planes_before_relaxing": "Zn, LaZn at 1.6 Å", "on_the_relaxed_bare_face": "each element's outermost atom lies at a depth of 0.0 Å for Zn and 1.5 Å for La", "bare_work_function_eV": 4.08}, "film": {"formula": "CoGa", "space_group": "Pm-3m", "lattice_lengths_A": [2.836, 2.836, 2.836], "face": "(110)", "cells_in_the_ending": 1, "outer_planes_before_relaxing": "CoGa, CoGa at 2.0 Å", "on_the_relaxed_bare_face": "each element's outermost atom lies at a depth of 0.0 Å for Ga and 0.3 Å for Co", "note": "The lattice lengths are the unstrained crystal's, and the bare levels the strained film's.", "bare_work_function_eV": 5.03}, "fit": "2 cells of CoGa(110) on 1 of LaZn₅(10-10), with [1-10] along [0001], in 22.6 Å² and 42 atoms; the film is strained by +4.3% and −4.6% in the plane and +0.8% along its normal", "values": {"work_of_separation_J_per_m2": 2.82, "shortest_distance_across_A": 2.36, "contact_potential_eV": 0.94}, "standard_errors": {"work_of_separation_J_per_m2": 0.13, "contact_potential_eV": 0.48, "shortest_distance_across_A": 0.08}, "definitions": {"work_of_separation_J_per_m2": "The energy to part the interface into two relaxed slabs, with the film still strained.", "shortest_distance_across_A": "The shortest distance between an atom of the substrate and one of the film.", "contact_potential_eV": "The film's work function less the substrate's, on the bare faces that join.", "standard_errors": "Rough allowances for tied endings, a field in a slab, charge in r²SCAN's bands or a semimetal's gap on the k-mesh. They aren't statistical, and leave out the method's own error."}, "search": ["the learned potential PET-MAD, with D3's dispersion, relaxed 30 placings of 3 pairs of endings, and has a work of separation of 3.01 J/m² for this one", "LaZn₅ ends, before relaxing and in one cell of its face, in Zn, LaZn at 1.6 Å", "CoGa ends, before relaxing and in one cell of its face, in CoGa, CoGa at 2.0 Å"], "other_endings": ["in the same DFT with LaZn₅ ending in Zn, Zn₂ at 0.8 Å, Zn at 1.6 Å, which ranks 0.06 J/m² behind: contact potential +0.85 eV and work of separation 2.56 J/m², with a bare work function of 4.18 eV for LaZn₅ and Co–Zn nearest across (its joined cell's furthest atom, of Zn, moved 1.40 Å; less sure, for a rearranged joined cell)", "in the same DFT with LaZn₅ ending in LaZn, Zn at 1.6 Å, Zn₂ at 2.3 Å, which ranks 0.14 J/m² behind: contact potential +1.90 eV and work of separation 2.55 J/m², with a bare work function of 3.12 eV for LaZn₅ and Co–La nearest across (its joined cell's furthest atom, of Co, moved 0.15 Å)", "another pair of endings ties with the first, in this ranking or in the potential's alone, so its values could have come first"], "bonding": "shortest distance across 2.36 Å (Co–Zn, the film's atom first); contacts within 1.17 times their covalent radii and 0.7 Å of both atoms' shortest: Co–Zn 8.8 per nm² at 2.36 Å, Ga–Zn 8.8 per nm² at 2.71 Å, Ga–La 8.8 per nm² at 3.52 Å", "structure": {"cell_A": [[4.183, 0.0, 0.0], [0.0, 5.41, 0.0], [0.0, 0.0, 38.4]], "symbols": "Zn Zn Zn La Zn Zn Zn Zn Zn La Zn Zn Zn Zn Zn La Zn Zn Co Ga Co Ga Co Ga Co Ga Co Ga Co Ga Co Ga Co Ga Co Ga Co Ga Co Ga Co Ga", "substrate_atoms": 18, "positions_from_the_learned_potential_A": [[2.09, 1.28, 6.89], [2.09, 4.13, 6.89], [4.18, 2.7, 7.24], [0.0, 5.41, 8.9], [2.09, 2.7, 9.06], [4.18, 2.7, 10.53], [2.09, 4.07, 11.29], [2.09, 1.34, 11.3], [0.0, 5.41, 12.04], [0.0, 2.7, 13.6], [2.09, 5.41, 13.6], [4.18, 5.41, 15.15], [2.09, 1.32, 15.91], [2.09, 4.09, 15.9], [4.18, 2.71, 16.65], [0.0, 0.01, 18.33], [2.09, 2.71, 18.07], [4.18, 2.71, 19.43], [2.09, 4.07, 31.25], [4.18, 0.01, 31.51], [4.18, 4.07, 29.31], [2.09, 0.01, 29.34], [2.09, 4.07, 27.31], [0.0, 0.01, 27.33], [4.18, 4.06, 25.32], [2.09, 0.01, 25.3], [2.09, 4.07, 23.29], [4.18, 0.01, 23.32], [4.18, 4.1, 21.35], [2.09, 0.01, 21.09], [2.09, 1.36, 31.25], [4.18, 2.71, 31.51], [4.18, 1.36, 29.31], [2.09, 2.72, 29.34], [2.09, 1.36, 27.31], [0.0, 2.72, 27.33], [4.18, 1.37, 25.32], [2.09, 2.72, 25.29], [2.09, 1.35, 23.29], [4.18, 2.71, 23.29], [4.18, 1.33, 21.35], [2.09, 2.72, 21.17]], "relaxed_positions_A": [[2.09, 1.28, 6.89], [2.09, 4.13, 6.89], [4.18, 2.7, 7.24], [0.0, 5.41, 8.9], [2.09, 2.7, 9.06], [4.18, 2.7, 10.53], [2.09, 4.07, 11.29], [2.09, 1.34, 11.3], [0.0, 5.41, 12.04], [0.0, 2.7, 13.6], [2.09, 5.41, 13.6], [4.18, 5.41, 15.16], [2.09, 1.3, 15.95], [2.09, 4.11, 15.95], [4.18, 2.71, 16.69], [0.0, 0.01, 18.37], [2.09, 2.71, 18.1], [4.18, 2.71, 19.47], [2.09, 4.07, 31.32], [4.18, 0.01, 31.58], [4.18, 4.06, 29.38], [2.09, 0.01, 29.41], [2.09, 4.06, 27.38], [-0.0, 0.01, 27.4], [4.18, 4.06, 25.38], [2.09, 0.01, 25.35], [2.09, 4.06, 23.35], [4.18, 0.01, 23.36], [4.18, 4.09, 21.39], [2.09, 0.01, 21.21], [2.09, 1.36, 31.32], [4.18, 2.71, 31.58], [4.18, 1.36, 29.38], [2.09, 2.71, 29.41], [2.09, 1.36, 27.38], [-0.0, 2.71, 27.4], [4.18, 1.36, 25.38], [2.09, 2.71, 25.36], [2.09, 1.36, 23.35], [4.18, 2.71, 23.34], [4.18, 1.33, 21.39], [2.09, 2.71, 21.19]], "largest_force_eV_per_A": 0.019}, "run_times": ["structure search with the learned potential PET-MAD and D3 (42 atoms): 95 s on 16 vCPUs (AMD EPYC).", "r²SCAN+rVV10 relaxation of a slab in our DFT code, 7 runs (18 to 42 atoms): 23 to 123 s each on 16 vCPUs (AMD EPYC, Intel Xeon).", "r²SCAN+rVV10 single point of a slab in our DFT code, 7 runs (18 to 42 atoms): 13 to 86 s each on 16 vCPUs (AMD EPYC)."]}